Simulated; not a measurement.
{"formula": "Mg2Rh2Ge", "space_group": "P4/mbm", "property": "orbital make-up of the electronic states", "method": {"name": "r²SCAN, with Löwdin's projections of the states", "program": "our DFT code", "known_error": "In our tests on 61 crystals, our DFT code and VASP agreed within 0.05 eV on a centre and 1 point on a share nine times in ten, but another choice of orbitals often changes a share by 10 to 60% of itself, and typically moves a centre by 0.1 eV, or by 0.3 for an early metal's d and 0.7 for a metal's p."}, "notes": ["Our DFT code projects the states on free atoms' orbitals, made orthogonal by Löwdin's method, and our own script averages over energy, so counts and shares are approximate.", "A shell's centre is the mean energy of the middle 80% of its filled states, over all its element's atoms, and its marks are the means around their 10% and 90% points. Its count includes its share of the bonds, so a formally empty shell has one too.", "Energies are from the Fermi level, and states are counted down to −12 eV, or −17 for Ge 4s and Ge 4p. A shell may have gaps between its marks, so its centre is a mean and needn't be a level. Weight in a distant band can pull a mark far out, and the centre too.", "Densities of states are of both spins, and are converged to about 5%, except beside narrow peaks and in dips. Those at the Fermi level are averaged over about 0.1 eV, so beside a steep edge they take in its tail.", "The rest of the states lies in shells that aren't named, such as most elements' outer s, or in no orbital, as between the atoms. Most metals' empty p shells aren't projected on, so their neighbours' counts and shares take in part of that weight."], "values": {"filled_shells": {"Rh 4d": {"electrons_per_atom": 8.7, "centre_eV": -2.95, "lower_mark_eV": -4.7, "upper_mark_eV": -1.4}, "Ge 4s": {"electrons_per_atom": 1.5, "centre_eV": -9.8, "lower_mark_eV": -10.6, "upper_mark_eV": -5.6}, "Ge 4p": {"electrons_per_atom": 3.1, "centre_eV": -4.24, "lower_mark_eV": -5.9, "upper_mark_eV": -1.3}}, "states_at_the_fermi_level_per_eV_per_atom": 0.48, "mean_states_per_eV_per_atom_in_ranges_from_the_fermi_level": {"−1.5 to 0 eV": 0.37, "−0.3 to 0 eV": 0.44, "0 to 0.3 eV": 0.45, "0 to 1.5 eV": 0.39}, "shares_at_the_fermi_level_percent": {"Rh 4d": 49, "Ge 4p": 20, "Ge 4s": 3, "the rest": 29}, "states_at_the_fermi_level_per_eV_per_atom_of_its_element": {"Rh 4d": 0.59, "Ge 4s": 0.071, "Ge 4p": 0.48}}, "structure": {"cell": {"a": 6.243, "c": 4.233}, "sites": [["Mg", "4g", 0.1625, 0.6625, 0], ["Rh", "4h", 0.3507, 0.8507, 0.5], ["Ge", "2b", 0, 0, 0.5]], "relaxed_in": "r²SCAN", "starting_structure": "a calculated one from the Open Quantum Materials Database"}, "ground_state": {"method": "r²SCAN", "program": "our DFT code", "energy_above_hull_meV_per_atom": 24, "magnetic_order": "none"}, "notes_on_the_results": {"notes": ["Within 1.5 eV of the Fermi level the density of states, per eV and atom and averaged over about 0.1 eV, is highest (1.03) at the lower end of that range. Within 1.5 eV of the Fermi level it is lowest (0.15) at −0.95 eV."]}, "run_times": {"this_property": ["Our DFT code, r²SCAN single point with density of states (10 atoms, 324 k-points, 1,936-point k-mesh for the density of states): 17 s on 16 vCPUs (AMD EPYC)."]}}